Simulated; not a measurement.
{"formula": "C2H8Cl2N4O2Zn", "space_group": "P-1", "property": "Bader charges", "method": {"name": "r²SCAN+rVV10, with Bader's analysis of the density", "program": "our DFT code", "known_error": "In our tests on over 100 crystals, our DFT code's and VASP's mean charges of an element differed by 0.01 e in the median, and by about 0.3 e at most, in perchlorates, where our DFT code's match a calculation with all the electrons."}, "notes": ["A Bader charge is not an oxidation state: in a salt it's usually smaller, and in an alloy it also counts how the atoms share the space.", "Our own script averages the atoms' charges, and gives any maximum of the density on a bond between two like atoms of a non-metal or metalloid to those atoms.", "The remaining notes are on the crystal's structure and ground state.", "In a crystal of molecules, the gap in r²SCAN+rVV10 was typically 35 to 45% narrower than by G₀W₀ in our tests."], "structure": {"cell": {"a": 6.121, "b": 6.697, "c": 11.218, "alpha": 88.82, "beta": 77.74, "gamma": 67.78}, "sites": [["Zn", "2i", 0.0223, 0.1561, 0.257], ["C", "2i", 0.3108, 0.3045, 0.0673], ["C", "2i", 0.4351, 0.482, 0.654], ["O", "2i", 0.1009, 0.3548, 0.1369], ["O", "2i", 0.3239, 0.6802, 0.6902], ["N", "2i", 0.3248, 0.3415, 0.6676], ["N", "2i", 0.3332, 0.3765, 0.9558], ["N", "2i", 0.3301, 0.5885, 0.3992], ["N", "2i", 0.4903, 0.8225, 0.8957], ["H", "2i", 0.1559, 0.3841, 0.7198], ["H", "2i", 0.1823, 0.4572, 0.9237], ["H", "2i", 0.2315, 0.7451, 0.4277], ["H", "2i", 0.2542, 0.4775, 0.4156], ["H", "2i", 0.3251, 0.8539, 0.9505], ["H", "2i", 0.4207, 0.1834, 0.6409], ["H", "2i", 0.5016, 0.1678, 0.1951], ["H", "2i", 0.4992, 0.3317, 0.8996], ["Cl", "2i", 0.0686, 0.8564, 0.1561], ["Cl", "2i", 0.2078, 0.133, 0.4114]], "relaxed_in": "r²SCAN+rVV10", "starting_structure": "a calculated one from the Materials Project"}, "values": {"mean_charges_e": {"Zn": 1.26, "C": 2.04, "O": -1.28, "N": -1.31, "H": 0.48, "Cl": -0.68}, "mean_basin_volumes_Å3": {"Zn": 11.7, "C": 3.9, "O": 15.6, "N": 16.3, "H": 3.2, "Cl": 33.0}}, "ground_state": {"method": "r²SCAN+rVV10", "program": "our DFT code", "energy_above_hull_meV_per_atom": 25, "magnetic_order": "none"}, "run_times": {"this_property": ["Our DFT code, r²SCAN+rVV10 single point with Bader charges (38 atoms, 108 k-points): 33 s on 16 vCPUs (AMD EPYC)."]}}